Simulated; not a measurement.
{"formula": "Tl2MnTeO6", "space_group": "P-31c", "property": "effective masses", "method": {"name": "r²SCAN+U+rVV10 without spin–orbit coupling or phonons, as the bare bands' conductivity masses, averaged over each edge's carriers at 300 K", "program": "The DFT code and BoltzTraP2 26.3.1", "known_error": "We have no test on magnets, whose masses depend strongly on the functional and the U."}, "notes": ["A carrier's mass is the harmonic mean over directions.", "The distance to the next band is the least at one k-point, among the states within 0.1 eV of the edge.", "The masses are averaged over magnetic domains.", "Spin–orbit coupling on its heavy atoms can change the masses markedly.", "The moments are held in their order, which a real crystal may have lost at 300 K. Another order, even of nearly the same energy, can halve or double a heavy mass.", "These masses can depend strongly on the U, and with the same U two codes differed by a quarter in one of our tests. Real carriers in such a crystal may hop as small polarons, which are left out.", "The remaining notes are on the crystal's structure and ground state.", "In our tests on oxides, the gap in r²SCAN with a U missed measured ones by 0.5 eV on average, and was about as often too wide as too narrow.", "r²SCAN+U+rVV10 can choose the wrong magnetic order, or give one to a crystal that really has none."], "structure": {"cell": {"a": 5.101, "c": 14.402}, "sites": [["Tl", "4f", "1/3", "2/3", 0.5668], ["Mn", "2c", "1/3", "2/3", 0.25], ["Te", "2a", 0, 0, 0.25], ["O", "12i", 0.0484, 0.3369, 0.1757]], "relaxed_in": "r²SCAN+U+rVV10 (U = 1.7 eV on Mn)", "starting_structure": "a guess, made by putting other elements into another crystal's structure, and relaxing or resizing it with learned potentials"}, "values": {"electron_mass_mₑ": 1.5, "electron_masses_by_direction_mₑ": {"in the ab plane": 1.4, "along c": 1.8}, "electron_density_of_states_mass_mₑ": 2.1, "effective_density_of_conduction_states_at_300_K_per_cm3": 7.5e+19, "distance_to_the_next_conduction_band_of_its_spin_eV": 0.03, "hole_mass_mₑ": 0.45, "hole_masses_by_direction_mₑ": {"in the ab plane": 0.43, "along c": 0.49}, "hole_density_of_states_mass_mₑ": 0.43, "effective_density_of_valence_states_at_300_K_per_cm3": 7.1e+18, "distance_to_the_next_valence_band_of_its_spin_eV": 0.67}, "ground_state": {"method": "r²SCAN+U+rVV10", "program": "dft", "energy_above_hull_meV_per_atom": 0, "magnetic_order": "antiferromagnetic"}, "notes_on_the_results": {"notes": ["The magnetic cell is twice as large as the crystal's primitive cell. That folds the bands, so the next band can be the same one, brought from another wavevector."]}, "run_times": {"this_property": ["r²SCAN+U+rVV10 single point with band energies, 7 runs (40 atoms, 96 k-points, spin-polarised): from 46 s (bands at 30 k-points) to 7.6 min (bands at 320 k-points) on 16 vCPUs, summing to 23 min.", "BoltzTraP2, band interpolation and Boltzmann transport (40 atoms, 12 bands, 511 irreducible k-points): 12 s on 4 vCPUs (Intel Xeon).", "Together these used 6.2 vCPU-hours."]}}